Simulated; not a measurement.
{"formula": "PdP2", "space_group": "C2/c", "property": "point defect", "of": {"defect": "C on P's site"}, "method": {"name": "HSE06 supercell at one k-point, with the atoms held where r²SCAN left them after a search in PBEsol, and corrected for its size", "program": "VASP 6.6.1, with our DFT code for the band gap and the permittivities, our DFT code for the step to the valence-band top, and pydefect 0.10.1 for the correction", "known_error": "Only two deep acceptors' levels were checked, which were 0.06 and 0.13 eV deeper than measured. Any check of this hybrid's levels against measurement, here or in the notes, used r²SCAN's step from the supercell's highest filled level to the valence-band top. None was repeated with the hybrid's own step, which is used here. That step is calculated in our DFT code, and is taken to be the same in VASP."}, "notes": ["Charges from +1 to −1 were calculated, in a supercell of 54 atoms whose images lie 10.0 Å apart. There, at one mean-value k-point, away from Γ, VASP relaxed eight defect structures with PBEsol, and then, with r²SCAN, the best at each charge that the defect held. A relaxation stops, often at its first step in the second functional, once it is predicted to gain under 4 meV more in the first or 8 meV in the second, and that gain is counted. One that runs out of steps may have up to 50 meV left. The size correction (after Kumagai and Oba) uses a static permittivity of 18 to 21 by axis.", "Only the nearest neighbours are listed, so longer bonds may be left out."], "caution": "Some of these results are doubtful; see the notes after them.", "structure": {"cell": {"a": 6.894, "b": 5.864, "c": 5.887, "beta": 121.67}, "sites": [["Pd", "4c", 0.25, 0.25, 0], ["P", "8f", 0.1862, 0.1241, 0.334]], "relaxed_in": "r²SCAN", "starting_structure": "a calculated one from the Materials Project"}, "values": {"host_band_gap_eV": 1.0, "stable_charges": [0, -1], "transition_levels": [{"charges": "0/-1", "above_valence_band_eV": null, "below_conduction_band_eV": null}]}, "ground_state": {"method": "r²SCAN", "program": "our DFT code", "energy_above_hull_meV_per_atom": 0, "magnetic_order": "none"}, "notes_on_the_results": {"notes": ["VASP then ran HSE06 on two of the defect's structures and on the perfect cell, with the atoms held. Those are the states that were stable in r²SCAN or might become so, and the hybrid hasn't tested any other charge. The valence-band top is the perfect cell's highest level, moved by HSE06's own step from its k-point to the true top, and the gap of 1.0 eV is HSE06's by our DFT code. The step from the perfect cell's highest filled level to the valence-band top is 0.29 eV, by two HSE06 runs in our DFT code on r²SCAN's structures: the perfect supercell at its one k-point, and the crystal's own cell on a k-mesh. Having only one k-point shifts that level, usually downwards through the exact exchange, and counting the step from it cancels that error.", "A carrier is widely spread in the hybrid. In so small a cell its exchange with itself and the size correction then make its level too deep, so that isn't settled. In our tests such acceptors came out 0.15 to 0.35 eV deeper than measured.", "As the Fermi level rises through the gap, the defect's charge goes from 0 to −1. (0/−1) isn't settled, and came out 0.04 eV above the valence-band top and 0.96 eV below the conduction-band bottom. No positive state was found to be stable in the gap.", "Counting from the valence-band top, the study from r²SCAN's energies, in the same gap, has (0/−1) shallow, about 0.024 eV from the valence-band top by a hydrogen-like model.", "At a charge of −1, it has 2 P at 1.83 to 1.86 Å and 2 Pd at 2.27 Å, where P had 2 P at 2.22 Å and 2 Pd at 2.35 Å. At a charge of 0, with one unpaired electron and 46% of the atoms' spin on six Pd and one C, it has 2 P at 1.83 to 1.86 Å and 2 Pd at 2.27 Å, where P had 2 P at 2.22 Å and 2 Pd at 2.35 Å.", "At a charge of 0 a carrier has a wide orbital, which in so small a cell gains up to 0.14 eV too much by exchange with itself, so it may be bound that much less.", "The remaining notes are on the crystal's structure and ground state.", "At its size, the gap in r²SCAN is typically 20 to 40% too narrow, by our tests, and can be under half the real one."]}, "run_times": {"this_property": ["Our DFT code, r²SCAN single point (6 atoms, 100 k-points): 6 s on 4 vCPUs (AMD EPYC).", "Our DFT code, HSE06 single point with band energies (6 atoms, 150 k-points, bands at 10 k-points): 81 s on 16 vCPUs (AMD EPYC).", "Our DFT code, r²SCAN single point with band energies (6 atoms, 175 k-points, bands at 4 k-points): 6 s on 4 vCPUs (AMD EPYC).", "Our DFT code, r²SCAN DFPT Γ-point phonons, permittivity and Born charges with their ground state (6 atoms, 216 k-points, 405-point k-mesh for the density and further k-points of its own for the field's response): 43 s on 16 vCPUs (AMD EPYC).", "pydefect, finite-size charge corrections, 8 runs: 2 to 3 s each on 4 vCPUs, summing to 18 s.", "Our DFT code, HSE06 single point of the perfect supercell for the step to the valence-band top (54 atoms, 1 k-point): 12 s on 16 vCPUs (Intel Xeon).", "Our DFT code, HSE06 single point with band edges for the step to the valence-band top (6 atoms, 180 k-points): 12 s on 16 vCPUs (Intel Xeon).", "Its runs, timed or not, include those on the perfect crystal, and the semilocal search for the defect's structures."]}}